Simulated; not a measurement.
{"material": "amorphous Zn₄₂Ga₃₀Sn₂₈ oxide", "nominal_atomic_percent": {"Ga": 12.35, "O": 58.85, "Sn": 11.52, "Zn": 17.28}, "how_its_cells_were_made": "The learned potential PET-MAD-S 1.6 cooled 6 melts of about 98 atoms (starting temperature 3200 to 3700 K) at 70 to 81 K/ps, with its pressure corrected to DFT's, to 45% of their starting temperature, and then to 300 K in a few ps. VASP, in r²SCAN+rVV10 without spin, then relaxed each glass's atoms and volume at 0 K. Springs kept the hot anions from pairing. So fast a quench leaves more disorder than a real glass has, and the composition may really crystallise or unmix.", "cell": "Number 1 of 5. One cell's values scatter about the glass's.", "atoms_in_the_cell": {"Ga": 12, "O": 57, "Sn": 11, "Zn": 17}, "structure": {"method": "A learned potential's quench, last relaxed in r²SCAN+rVV10 by our DFT code.", "cubic_cell_side_angstrom": 10.568, "positions_angstrom": {"Ga": [[2.55, 2.33, 3.29], [4.13, 10.44, 7.91], [8.28, 6.28, 5.77], [9.87, 2.94, 0.2], [5.69, 8.44, 1.42], [5.96, 4.36, 6.25], [6.35, 6.77, 8.63], [2.02, 10.06, 5.37], [1.24, 5.49, 2.61], [6.44, 5.97, 3.4], [8.07, 0.57, 1.3], [3.44, 5.39, 4.6]], "O": [[3.59, 9.49, 9.41], [7.57, 5.59, 9.53], [9.01, 4.22, 1.54], [0.91, 9.67, 9.91], [1.59, 4.13, 7.06], [0.65, 1.1, 7.21], [2.71, 4.01, 9.34], [0.49, 2.33, 3.61], [1.93, 4.15, 1.48], [7.12, 8.46, 8.19], [0.47, 1.93, 9.72], [2.37, 9.34, 7.02], [7.5, 10.5, 5.23], [8.83, 7.78, 0.4], [5.87, 7.5, 10.4], [2.94, 1.09, 4.8], [5.73, 2.6, 5.37], [1.21, 9.22, 1.94], [8.62, 0.12, 10.01], [0.51, 6.44, 1.2], [8.38, 8.02, 5.31], [4.48, 3.98, 7.33], [7.35, 3.39, 7.17], [5.99, 5.06, 1.9], [7.96, 5.28, 4.22], [1.73, 6.64, 8.77], [4.51, 6.78, 8.13], [8.33, 2.96, 9.64], [2.73, 3.72, 4.62], [2.02, 1.01, 2.01], [5.59, 1.13, 8.55], [10.27, 4.63, 9.76], [7.83, 2.32, 3.74], [9.67, 1.63, 1.5], [2.87, 6.24, 3.07], [5.53, 0.38, 3.13], [3.87, 8.95, 1.42], [3.76, 1.35, 0.09], [6.83, 1.96, 1.19], [9.48, 3.06, 5.57], [6.39, 7.8, 3.02], [6.84, 5.93, 6.91], [5.23, 3.86, 10.3], [5.0, 9.67, 6.49], [8.41, 0.8, 7.44], [6.61, 9.92, 0.85], [4.2, 2.95, 2.52], [5.27, 5.39, 4.75], [8.96, 9.99, 2.52], [3.23, 8.91, 4.51], [9.92, 9.12, 7.77], [3.23, 1.58, 7.73], [0.09, 5.13, 3.95], [3.33, 6.14, 0.37], [9.57, 5.6, 6.91], [0.36, 10.34, 4.64], [2.86, 6.4, 6.0]], "Sn": [[8.17, 9.38, 6.78], [2.57, 10.31, 0.45], [0.21, 0.38, 2.72], [7.68, 1.9, 5.77], [4.12, 4.54, 1.29], [1.51, 5.37, 10.34], [3.03, 5.39, 7.73], [4.32, 2.59, 9.11], [9.3, 3.64, 3.5], [10.22, 0.33, 8.75], [8.64, 4.48, 8.3]], "Zn": [[8.99, 5.94, 0.53], [4.73, 10.3, 4.65], [2.74, 8.22, 2.82], [1.46, 2.6, 8.18], [5.91, 2.29, 3.31], [0.25, 1.64, 5.48], [10.48, 8.43, 0.84], [7.34, 1.35, 9.09], [0.38, 4.65, 5.8], [5.22, 0.82, 1.24], [3.96, 7.66, 9.88], [7.04, 3.81, 0.59], [1.17, 8.42, 8.21], [7.63, 8.88, 10.02], [3.85, 8.06, 6.35], [3.69, 2.49, 5.97], [7.69, 9.18, 3.73]]}}, "density": {"method": "The volume that VASP's r²SCAN+rVV10 gave after the learned potential's quench.", "known_error": "It was 4% from the measured density (root mean square) in 45 oxide glasses and dense films.", "g_per_cm3": 5.86}, "thermal_conductivity": {"method": "Calculated by the harmonic theory of Allen and Feldman, in r²SCAN+rVV10 without spin, by our plane-wave PAW DFT code. That relaxed the cell's atoms again at its volume, to 0.003 eV/Å, and found its force constants by perturbation theory, at 500 eV and Γ. They were interpolated to 4×4×4 wavevectors, with the long-ranged forces of the Born charges. A mode's diffusivity sums its couplings to the others by the heat flux, and we gave that sum's delta function a Gaussian's standard deviation of 1 meV, which is four spacings of the lower half of the modes. The modes have Bose–Einstein statistics, and the structure is frozen at every temperature. Anharmonicity, the long free paths of sound waves, any electrons' heat and a film's interfaces are left out.", "known_error": "It usually reads low, and it failed its check on films. For about 55 bulk oxide glasses at room temperature, it gave a median 0.8 of the measured value, and 0.65 to 1.1 for eight in ten. About a quarter of those were measured as diffusivities, which we multiplied by our own heat capacities. For 19 oxide and nitride films the median was 0.8 too, but that range was 0.5 to 1.6, and it predicted the changes between one laboratory's films no better than assuming none. In–Zn and In–Ga–Zn oxides read 0.45 to 0.75, and no oxide of Hf or Zr could be checked. Other temperatures are nearly unchecked, and the cold values can be much lower still, as Si₃N₄'s was at 100 K.", "at_300_k_w_per_m_k": 0.841, "along_x_y_and_z_at_300_k_w_per_m_k": [0.804, 0.834, 0.885], "by_temperature_w_per_m_k": {"100 K": 0.473, "150 K": 0.623, "200 K": 0.723, "250 K": 0.793, "300 K": 0.841, "400 K": 0.9, "500 K": 0.933, "600 K": 0.952}}, "dielectric_response": {"method": "Perturbation theory in r²SCAN+rVV10 by our DFT code, on a shifted 2×2×2 mesh, with the ions' part from the harmonic modes at Γ. One soft mode can dominate that part in a cell.", "known_error": "These weren't themselves checked against measurements. In 356 oxide cells both constants were a median 2% above those of a method in VASP, whose static constant erred by about 25% against measured oxides. That one was 1.6 to 1.8 times too high for five of nine films with much La or Zr, and only 0.4 to 0.6 of the four highest measured constants, those of Nb₂O₅, SrTa₂O₆, LaLuO₃ and a bismuth borate.", "electronic_dielectric_constant": 4.05, "static_dielectric_constant": 14.1, "mean_born_charges_e": {"Ga": 2.96, "O": -2.03, "Sn": 3.93, "Zn": 2.16}}, "notes_on_the_results": {"remarks": ["One melt gave no relaxation. The relaxation stalled."]}, "run_times": ["r²SCAN+rVV10 relaxation, perturbation theory with a field and Allen–Feldman sums in our DFT code (97 atoms): 567 s on 16 vCPUs (AMD EPYC)."]}